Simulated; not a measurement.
{"material": "Ir on InAlAs₂(001)", "family": "semiconductors under one contact", "design": {"semiconductor": "InAlAs2", "face": "(001)", "contact": "Ir"}, "name": "Ir on InAlAs₂(001)", "semiconductor": "InAlAs2", "semiconductor_face": "(001)", "contact": "Ir", "contact_structure": "fcc", "contact_space_group": "Fm-3m", "spin": "none, so any magnetic order is left out", "terminating_element": null, "segregated_element": null, "method": "Periodic cells of alternating semiconductor and contact, each with two interfaces and its own orientation of the contact, which takes the strain. The learned potential PET-MAD chose each cell's endings and arrangement. Our DFT code then relaxed all but the semiconductor's middle in r²SCAN (PAW, 480 eV). A barrier joins r²SCAN's Fermi level to the bulk's HSE06 band edges through the electrostatic potential in that middle, with spin–orbit coupling in the valence edge. It and the interface energy are means of the cell's two interfaces. The interface energy is against the bulk semiconductor and the strained contact, whose strain energy is the learned potential's, at the chemical potentials given, which are in the middle of any range that is left free, and against the pure element for any added atoms. That with no reservoir has each cell at the potentials that favour it least, of those that the two crystals allow with the difference between the two mixed elements held as given. A relaxation has settled once its forces are under 0.12 eV/Å and the next step promises under 0.03 eV, or once they are under 0.35 eV/Å and two steps have gained under 0.03 eV.", "check_against_measurements": {"summary": "The calculated electron barriers were compared with 84 published values, for cleanly laid metals and a few silicides on 16 semiconductors, and their difference between two semiconductors under one contact was 0.42 eV off (root mean square), or 0.38 eV without two partly finished cases. Diamond, SiC, GaN and ZnO were then set aside, as their barriers had been 0.6 to 1.2 eV off in separate checks of changing the contact, and on the other eleven it was 0.30 eV off, against 0.58 eV for predicting none, with barriers that were 0.16 eV too low on average, and nearly 0.4 eV on ZnS, ZnTe and CdTe. The difference between two contacts on one III–V crystal was worse than predicting none, and so was that between two nitrides or other such compounds on Si or Ge. On Ge, counting a later comparison, six of the seven contacts that were calculated under 0.35 eV measure 0.49 to 0.60. The ordered alloys, InAs, GaSb, AlSb, AlP, BP, BAs, BeTe, CdSe, the polar faces of CdS, compound contacts on any of these but Si and Ge, hole barriers, interface energies and the effect of changing the face are unchecked.", "properties": {"electron barrier": {"bar": "missed, with an error in a change of 0.42 eV, against a bar of 0.40 and 1.50 for predicting no change, once two partly finished cases are counted", "least_change_taken_as_resolved": "0.45 eV"}}, "failed": {"a barrier's change between two contacts on one III–V crystal": "an error in a change of 0.22 eV, against a bar of 0.40 and 0.17 for predicting no change", "a barrier's change between two nitrides or other such compounds on Si or Ge": "an error in a change of 0.36 eV, against a bar of 0.40 and 0.26 for predicting no change"}}, "notes": ["arsenic's chemical potential is against its layers as r²SCAN relaxed them, which lie much further apart than in grey arsenic", "every interface is clean and at 0 K; the search lets the outer 3 to 4 Å of each crystal mix, which for a reactive metal can take up most or all of the contact, as that may be only 11 Å thick", "the search is short and can miss the lowest arrangement, and the barriers have no image lowering or band bending", "the k-mesh is shifted to leave out the zone's centre, so states at a band's very edge aren't sampled; a negative barrier means that the Fermi level lies in the band, and its size is rough", "VASP supplied the band edges' small steps from the k-mesh to the true extrema, and the spin–orbit shift", "the two mixed elements' chemical potentials differ as the energies of formation of InAs and AlAs do, or as nearly as the contact allows", "InAlAs₂ is an ordered crystal, which stands for the alloy with equal parts"], "caution": "Some of these results are doubtful; see the notes after them.", "electron_barrier_eV": 0.34, "hole_barrier_eV": 1.02, "hse06_band_gap_eV": 1.36, "interface_energy_J_per_m2": 0.72, "interface_energy_with_no_reservoir_J_per_m2": 0.85, "values_are": "means over the cells", "cells_without_a_result": 0, "barrier_standard_error_eV": 0.14, "barrier_standard_error_is": "from the 0.14 eV by which such a contact's cells usually scatter", "chemical_potentials_against_the_elements_eV": {"In": -0.37, "Al": -0.85, "As": -0.37, "Ir": 0.0}, "cells": [{"contact_face": "(100)", "contact_strains_percent": [1.9, 1.9], "area_angstrom2": 69.1, "formula": "Al21As35In17Ir63", "electron_barrier_eV": 0.34, "hole_barrier_eV": 1.02, "interface_energy_J_per_m2": 0.72, "k_mesh": [4, 4, 1], "largest_force_eV_per_angstrom": 0.065, "relaxation_settled": true, "thickest_mixed_layer_angstrom": 2.6, "contact_atoms": 63, "contact_atoms_over_3.6_angstrom_from_the_semiconductors": 31, "structure_from_the_learned_potential": {"lattice_angstrom": [[8.311, 0.0, 0.0], [0.0, 8.311, 0.0], [2.63, -3.624, 38.905]], "species": ["Ir", "Ir", "Ir", "Ir", "Ir", "Ir", "Ir", "Ir", "Ir", "Al", "Ir", "Ir", "Ir", "Ir", "Ir", "Ir", "Ir", "Ir", "Al", "Al", "Al", "Al", "As", "As", "As", "As", "Ir", "In", "In", "In", "In", "As", "As", "As", "As", "Al", "Al", "Al", "Al", "As", "As", "As", "As", "In", "In", "In", "In", "As", "As", "As", "As", "Al", "Al", "Al", "Al", "As", "As", "As", "As", "In", "In", "In", "In", "As", "As", "As", "As", "Al", "Al", "Al", "Al", "As", "As", "As", "As", "In", "In", "In", "In", "As", "As", "As", "As", "In", "As", "As", "Al", "Al", "Al", "Al", "As", "Ir", "Ir", "Ir", "Ir", "Ir", "Ir", "Ir", "Ir", "Ir", "Ir", "Ir", "Ir", "Ir", "Ir", "Ir", "Ir", "Ir", "Ir", "Ir", "Ir", "Ir", "Ir", "Ir", "Ir", "Ir", "Ir", "Ir", "Ir", "Ir", "Ir", "Ir", "Ir", "Ir", "Ir", "Ir", "Ir", "Ir", "Ir", "Ir", "Ir", "Ir", "Ir", "Ir", "Ir", "Ir"], "cartesian_positions_angstrom": [[3.479, 7.811, -16.458], [0.68, 7.813, -16.451], [6.23, 7.793, -16.441], [6.228, 2.339, -16.388], [3.46, 2.31, -16.364], [0.697, 2.306, -16.361], [3.467, 5.105, -16.358], [0.692, 5.106, -16.349], [6.23, 5.08, -16.348], [2.083, 0.73, -14.78], [7.575, 0.889, -14.582], [4.889, 0.888, -14.578], [4.84, 6.53, -14.376], [7.628, 6.53, -14.38], [2.079, 3.705, -14.365], [2.079, 6.492, -14.37], [7.618, 3.67, -14.35], [4.851, 3.671, -14.344], [3.413, 2.146, -12.994], [0.748, 2.142, -12.999], [6.235, 2.174, -12.883], [6.236, 5.139, -12.836], [0.665, 5.15, -12.79], [3.493, 5.153, -12.789], [7.903, 8.035, -12.396], [4.578, 8.035, -12.389], [2.084, 0.202, -12.228], [6.235, 6.008, -10.29], [2.078, 6.583, -10.342], [6.241, 2.209, -10.23], [2.083, 1.57, -10.013], [4.147, 6.242, -8.676], [8.324, 6.242, -8.674], [4.195, 2.1, -8.568], [8.284, 2.099, -8.567], [-0.026, -0.028, -7.252], [0.017, 4.212, -7.254], [4.188, 8.284, -7.252], [4.146, 4.212, -7.256], [6.237, -0.008, -5.891], [6.237, 4.162, -5.918], [2.082, -0.002, -5.93], [2.082, 4.16, -5.906], [6.233, 6.233, -4.298], [6.233, 2.078, -4.298], [2.078, 6.233, -4.298], [2.078, 2.078, -4.298], [0.0, 6.233, -2.695], [0.0, 2.078, -2.695], [4.156, 6.233, -2.695], [4.156, 2.078, -2.695], [0.0, 0.0, -1.348], [0.0, 4.156, -1.348], [4.156, 8.311, -1.348], [4.156, 4.156, -1.348], [6.233, 0.0, 0.0], [6.233, 4.156, 0.0], [2.078, 0.0, 0.0], [2.078, 4.156, 0.0], [6.233, 6.233, 1.603], [6.233, 2.078, 1.603], [2.078, 6.233, 1.603], [2.078, 2.078, 1.603], [0.0, 6.233, 3.206], [0.0, 2.078, 3.206], [4.156, 6.233, 3.206], [4.156, 2.078, 3.206], [0.0, 0.0, 4.554], [0.0, 4.156, 4.554], [4.156, 8.311, 4.554], [4.156, 4.156, 4.554], [6.219, -0.004, 5.862], [6.252, 4.172, 6.037], [2.099, 0.012, 5.827], [2.05, 4.129, 5.931], [2.085, 6.264, 7.429], [2.124, 2.029, 7.506], [6.258, 1.992, 7.553], [6.202, 6.343, 7.599], [0.086, 7.064, 8.981], [0.065, 1.24, 9.0], [4.154, 1.878, 9.124], [4.048, 6.265, 9.122], [4.686, 4.097, 10.602], [1.638, 4.176, 10.893], [7.444, 4.077, 11.032], [0.507, 6.919, 11.414], [3.397, 6.919, 11.409], [0.394, 1.517, 11.432], [3.513, 1.482, 11.439], [6.092, 7.155, 11.458], [1.948, 0.077, 12.786], [1.933, 5.548, 12.917], [1.942, 2.844, 12.935], [7.435, 5.582, 12.973], [4.722, 5.569, 13.051], [7.478, 0.081, 13.068], [4.725, 0.076, 13.078], [7.435, 2.826, 13.12], [4.724, 2.852, 13.125], [0.575, 6.979, 14.868], [3.303, 6.984, 14.874], [0.606, 1.458, 14.897], [3.284, 1.46, 14.903], [3.306, 4.214, 14.923], [0.549, 4.207, 14.932], [6.083, 1.456, 14.946], [6.094, 6.944, 14.955], [6.096, 4.229, 15.012], [7.498, 0.054, 16.787], [7.506, 5.616, 16.83], [7.5, 2.811, 16.83], [4.698, 0.047, 16.817], [4.678, 5.616, 16.834], [4.688, 2.822, 16.828], [1.945, 0.049, 16.776], [1.936, 5.615, 16.786], [1.932, 2.84, 16.841], [6.09, 6.998, 18.728], [6.09, 4.219, 18.716], [6.083, 1.435, 18.69], [3.315, 6.998, 18.748], [3.318, 4.219, 18.745], [3.322, 1.436, 18.699], [0.558, 6.993, 18.734], [0.558, 4.226, 18.736], [0.557, 1.421, 18.737], [4.709, 5.624, 20.639], [4.709, 2.804, 20.625], [4.706, 0.081, 20.675], [1.932, 5.625, 20.628], [1.922, 2.791, 20.61], [1.944, 0.084, 20.65], [7.478, 5.624, 20.62], [7.49, 2.794, 20.596], [7.468, 0.083, 20.636]]}, "structure_relaxed_in_r2scan": {"lattice_angstrom": [[8.311, 0.0, 0.0], [0.0, 8.311, 0.0], [2.621, -3.644, 38.934]], "species": ["Ir", "Ir", "Ir", "Ir", "Ir", "Ir", "Ir", "Ir", "Ir", "Al", "Ir", "Ir", "Ir", "Ir", "Ir", "Ir", "Ir", "Ir", "Al", "Al", "Al", "Al", "As", "As", "As", "As", "Ir", "In", "In", "In", "In", "As", "As", "As", "As", "Al", "Al", "Al", "Al", "As", "As", "As", "As", "In", "In", "In", "In", "As", "As", "As", "As", "Al", "Al", "Al", "Al", "As", "As", "As", "As", "In", "In", "In", "In", "As", "As", "As", "As", "Al", "Al", "Al", "Al", "As", "As", "As", "As", "In", "In", "In", "In", "As", "As", "As", "As", "In", "As", "As", "Al", "Al", "Al", "Al", "As", "Ir", "Ir", "Ir", "Ir", "Ir", "Ir", "Ir", "Ir", "Ir", "Ir", "Ir", "Ir", "Ir", "Ir", "Ir", "Ir", "Ir", "Ir", "Ir", "Ir", "Ir", "Ir", "Ir", "Ir", "Ir", "Ir", "Ir", "Ir", "Ir", "Ir", "Ir", "Ir", "Ir", "Ir", "Ir", "Ir", "Ir", "Ir", "Ir", "Ir", "Ir", "Ir", "Ir", "Ir", "Ir"], "cartesian_positions_angstrom": [[3.465, 7.828, -16.466], [0.703, 7.831, -16.47], [6.232, 7.807, -16.461], [6.231, 2.353, -16.423], [3.451, 2.329, -16.412], [0.718, 2.322, -16.417], [3.46, 5.108, -16.395], [0.703, 5.105, -16.393], [6.23, 5.094, -16.391], [2.085, 0.75, -14.785], [7.578, 0.923, -14.619], [4.9, 0.923, -14.616], [4.836, 6.534, -14.415], [7.632, 6.534, -14.428], [2.081, 3.707, -14.402], [2.078, 6.515, -14.378], [7.615, 3.687, -14.378], [4.856, 3.69, -14.356], [3.414, 2.157, -13.02], [0.745, 2.162, -13.022], [6.238, 2.195, -12.888], [6.24, 5.168, -12.854], [0.668, 5.139, -12.833], [3.491, 5.142, -12.826], [7.938, 8.054, -12.448], [4.524, 8.058, -12.442], [2.073, 0.236, -12.226], [6.234, 6.068, -10.32], [2.076, 6.632, -10.315], [6.24, 2.02, -10.25], [2.077, 1.608, -10.016], [4.159, 6.235, -8.664], [8.308, 6.235, -8.661], [4.204, 2.079, -8.564], [8.267, 2.079, -8.557], [-0.02, -0.039, -7.241], [0.001, 4.197, -7.255], [4.178, 8.273, -7.244], [4.156, 4.195, -7.258], [6.234, -0.009, -5.88], [6.233, 4.163, -5.899], [2.08, -0.006, -5.906], [2.079, 4.157, -5.906], [6.233, 6.233, -4.298], [6.233, 2.078, -4.298], [2.078, 6.233, -4.298], [2.078, 2.078, -4.298], [0.0, 6.233, -2.695], [0.0, 2.078, -2.695], [4.156, 6.233, -2.695], [4.156, 2.078, -2.695], [0.0, 0.0, -1.348], [0.0, 4.156, -1.348], [4.156, 8.311, -1.348], [4.156, 4.156, -1.348], [6.233, 0.0, 0.0], [6.233, 4.156, 0.0], [2.078, 0.0, 0.0], [2.078, 4.156, 0.0], [6.233, 6.233, 1.603], [6.233, 2.078, 1.603], [2.078, 6.233, 1.603], [2.078, 2.078, 1.603], [0.0, 6.233, 3.206], [0.0, 2.078, 3.206], [4.156, 6.233, 3.206], [4.156, 2.078, 3.206], [0.0, 0.0, 4.554], [0.0, 4.156, 4.554], [4.156, 8.311, 4.554], [4.156, 4.156, 4.554], [6.222, 0.01, 5.856], [6.256, 4.183, 6.036], [2.102, 0.012, 5.825], [2.047, 4.133, 5.932], [2.099, 6.27, 7.439], [2.14, 2.029, 7.504], [6.26, 2.0, 7.56], [6.207, 6.364, 7.596], [0.086, 7.087, 8.974], [0.074, 1.251, 8.989], [4.159, 1.843, 9.113], [4.072, 6.268, 9.112], [4.673, 4.087, 10.602], [1.646, 4.165, 10.904], [7.432, 4.08, 11.041], [0.506, 6.944, 11.424], [3.397, 6.938, 11.408], [0.387, 1.498, 11.446], [3.518, 1.476, 11.453], [6.085, 7.156, 11.471], [1.948, 0.072, 12.814], [1.939, 5.565, 12.901], [1.931, 2.826, 12.935], [7.434, 5.594, 12.973], [4.708, 5.59, 13.06], [7.476, 0.077, 13.094], [4.717, 0.074, 13.097], [7.438, 2.817, 13.119], [4.718, 2.84, 13.124], [0.567, 6.976, 14.907], [3.29, 6.968, 14.901], [0.584, 1.446, 14.925], [3.292, 1.461, 14.924], [3.306, 4.221, 14.916], [0.548, 4.21, 14.924], [6.077, 1.467, 14.968], [6.089, 6.942, 14.964], [6.081, 4.222, 14.994], [7.487, 0.043, 16.796], [7.508, 5.608, 16.82], [7.5, 2.819, 16.82], [4.69, 0.043, 16.821], [4.67, 5.601, 16.824], [4.676, 2.832, 16.82], [1.937, 0.037, 16.804], [1.924, 5.603, 16.796], [1.926, 2.843, 16.833], [6.083, 6.987, 18.726], [6.088, 4.21, 18.721], [6.087, 1.435, 18.684], [3.317, 6.99, 18.756], [3.318, 4.208, 18.758], [3.315, 1.434, 18.7], [0.55, 6.977, 18.749], [0.548, 4.22, 18.752], [0.547, 1.427, 18.728], [4.71, 5.61, 20.647], [4.707, 2.797, 20.631], [4.705, 0.082, 20.665], [1.924, 5.617, 20.643], [1.92, 2.782, 20.622], [1.929, 0.085, 20.643], [7.477, 5.617, 20.632], [7.478, 2.785, 20.61], [7.468, 0.083, 20.632]]}}], "notes_on_the_results": {"notes": ["in its cell the two crystals have mixed, so the interface isn't abrupt: the barrier there is that of the mixed layer found, and not of the contact's own crystal and face, and the interface energy includes the heat of that reaction, as far as this thin cell and short search let it go", "the search could add or remove atoms at the chemical potentials given, as if from a reservoir, and the interface energy includes what that gained; had the two crystals been their only source, with pure elements left over or the alloy's proportions shifted, the same cells would give 0.85 J/m², or less if those elements reacted in turn", "along (001) this ordered alloy is a stack of pure planes, and the search tried only three of each face's four endings, so which parent compound's layer meets the contact, and a surplus of up to a plane, may come from that limit or from only a slight preference"]}, "run_times": ["structure search with the learned potential PET-MAD, 2 runs (134 to 136 atoms): 987 to 1,757 s each on 16 vCPUs (AMD EPYC).", "r²SCAN relaxation in our DFT code (136 atoms): 237 s on 16 vCPUs (AMD EPYC).", "r²SCAN single point in our DFT code (136 atoms): 1,131 s on 16 vCPUs (AMD EPYC)."]}